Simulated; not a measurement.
{"material": "amorphous B₂Si₂O₇ on monolayer MoS₂", "family": "amorphous insulators on monolayer channels", "design": {"channel": "MoS2", "host": "B", "guest": "Si", "share": 0.5, "nitrogen": 0}, "what": "one periodic stack of amorphous B₂Si₂O₇ and monolayer MoS₂, with two interfaces", "formula": "Mo12B24H8O88S24Si24", "method": "A stack is periodic, with one perfect trigonal prismatic sheet of 12 formula units between the two faces of a film of the insulator. The film was melted and quenched alone by the learned potential PET-MAD, with every mass set to 25 u, and four hydrogens on each face, which extra anions balance (two H₂O in an oxide). Restraints kept it within 21 Å, the anions apart, and each hydrogen on an anion near its face. That potential, with D3's dispersion, laid the sheet on the film and set the stack's height. Then r²SCAN+rVV10 relaxed its atoms for up to about eight steps at Γ, and r²SCAN at one other k-point lined up the sheet and the film's middle by the potentials at their atoms. The insulator's edges are medians over 6 cells of the glass alone, which PET-MAD quenched and r²SCAN relaxed. They are from PBE0 with 1/ε∞ of exact exchange, in one snapshot of PET-MAD's zero-point and 300 K vibrations. The sheet is cut from the 2H crystal, as r²SCAN+rVV10 relaxes that. Its edges are the free sheet's in HSE06, each moved as spin–orbit coupling moves r²SCAN's. The code is our DFT code, but for the crystal, the spin–orbit shifts and the glass's ε∞, which are VASP's.", "check_against_measurements": {"summary": "This method failed its check, against 20 barriers for holes by photoemission on MoS₂ and WS₂ of one or more layers. A change of insulator was 1.31 eV off (root mean square), where 0.5 was allowed and predicting no change gives 1.28. The values were 1.0 eV off, and the worst, one each of TiO₂ and ZnO, 2.5 eV. Three changes of channel on silica were 0.95 eV off, against 0.57. Six conduction edges by internal photoemission were from 0.4 eV too low to 1.4 eV too high. These figures are from before hydrogen was tethered to the anions in the melt. The channel's gap, which the barrier for electrons subtracts, is unchecked, as are the density, the permittivity and the bonds.", "properties": {}}, "caveats": ["The barriers rest on the dipoles of the film's faces, which the potential and the assumed amount of hydrogen set, and the standard errors leave that out. The potential feels no long-range field, and nothing keeps a film unpolarised. So a stack's barriers are for the film's middle, between faces whose own can differ by 2 eV. An insulator that is grown on a sheet may meet it quite differently, and its screening of the sheet's gap isn't included.", "A stack has a gap if r²SCAN gives it over 0.3 eV at its one k-point. The others are averaged in, and the mean is unsound if they are the majority.", "By our own rule, a cell is partly crystallised if its cations' strongest Bragg peak is over half a perfect crystal's. Glassy ones have 0.15 to 0.4 of it, and some lie between.", "The hybrid's gaps of these glasses can miss those of real films by about 2 eV either way. Silica's is 9.9 eV against a measured 8.9 (Afanas'ev and Stesmans, 2000).", "The quick quench leaves defects in some films, such as molecules of water, or silicon with under four anions."], "against_photoemission": "This very pair wasn't compared. In the check's SiO₂ on monolayer MoS₂, the insulator's conduction edge over the channel's valence edge is 1.41 eV above one group's measured value. In the check's SiO₂ on multilayer MoS₂, the insulator's conduction edge over the channel's valence edge is 0.97 eV above one group's measured value. This design may miss by another amount.", "this_stack": {"electron_barrier_ev": 3.585, "hole_barrier_ev": 4.752, "r2scan_gap_at_one_k_point_ev": 2.148}, "mean_of_all_stacks": {"electron_barrier_ev": 3.358, "hole_barrier_ev": 4.98, "percent_with_a_gap": 100.0}, "partly_crystallised": false, "strongest_bragg_peak_of_the_cations": 0.364, "closest_pair_across_without_hydrogen": {"atoms": "S–O", "angstrom": 3.2}, "hydrogens_on_no_anion": 0, "oxygens_with_two_or_more_hydrogens": 0, "silicons_with_under_four_anions": 0, "quench_ps": 13.8, "structure_from_learned_potential": {"lattice_angstrom": [[11.0, 0.0, 0.0], [-5.5, 9.526, 0.0], [0.0, 0.0, 27.621]], "sites_fractional": [["Mo", 0.1632, 0.6706, 0.0541], ["S", 0.8293, 0.335, 0.9975], ["S", 0.8286, 0.336, 0.1101], ["Mo", 0.3299, 0.002, 0.0538], ["S", 0.9968, 0.6692, 0.9973], ["S", 0.9953, 0.6695, 0.1098], ["Mo", 0.163, 0.1692, 0.0537], ["S", 0.8288, 0.8356, 0.9968], ["S", 0.8279, 0.8347, 0.1091], ["Mo", 0.3302, 0.5029, 0.0539], ["S", 0.9963, 0.1697, 0.9976], ["S", 0.9955, 0.1683, 0.1101], ["Mo", 0.4958, 0.8356, 0.0537], ["S", 0.1625, 0.504, 0.9987], ["S", 0.1631, 0.5033, 0.1102], ["Mo", 0.4961, 0.3354, 0.0535], ["S", 0.1638, 0.003, 0.9975], ["S", 0.1623, 0.0022, 0.1098], ["Mo", 0.6618, 0.669, 0.053], ["S", 0.3296, 0.336, 0.9974], ["S", 0.3297, 0.3359, 0.11], ["Mo", 0.8284, 0.0018, 0.0534], ["S", 0.4952, 0.6691, 0.9972], ["S", 0.497, 0.6699, 0.1099], ["Mo", 0.6625, 0.1686, 0.0538], ["S", 0.3294, 0.8358, 0.9976], ["S", 0.3301, 0.8365, 0.1102], ["Mo", 0.8295, 0.5023, 0.0532], ["S", 0.4963, 0.1685, 0.9975], ["S", 0.4963, 0.169, 0.11], ["Mo", 0.9955, 0.8354, 0.0533], ["S", 0.6621, 0.5022, 0.9971], ["S", 0.6635, 0.504, 0.109], ["Mo", 0.9955, 0.3355, 0.0542], ["S", 0.6619, 0.0022, 0.9973], ["S", 0.6625, 0.0022, 0.11], ["O", 0.0234, 0.172, 0.5816], ["B", 0.0263, 0.8041, 0.5685], ["Si", 0.6239, 0.4038, 0.2732], ["O", 0.3996, 0.4334, 0.4199], ["O", 0.3786, 0.7621, 0.3625], ["B", 0.2592, 0.7561, 0.3788], ["B", 0.8326, 0.297, 0.6299], ["O", 0.2837, 0.3504, 0.5711], ["B", 0.7266, 0.033, 0.2919], ["O", 0.891, 0.0296, 0.782], ["O", 0.0513, 0.8959, 0.6642], ["O", 0.4316, 0.7912, 0.5341], ["O", 0.7366, 0.2551, 0.533], ["O", 0.6641, 0.2746, 0.4564], ["O", 0.0195, 0.8387, 0.3573], ["O", 0.5535, 0.657, 0.2579], ["Si", 0.6232, 0.2394, 0.3997], ["O", 0.7465, 0.5087, 0.5382], ["O", 0.5535, 0.6696, 0.3432], ["Si", 0.6395, 0.5705, 0.5343], ["Si", 0.6369, 0.5868, 0.6448], ["Si", 0.4766, 0.03, 0.6405], ["O", 0.8878, 0.4867, 0.8058], ["Si", 0.8426, 0.8904, 0.5331], ["O", 0.9443, 0.6341, 0.7003], ["O", 0.1773, 0.1283, 0.5154], ["B", 0.4316, 0.5054, 0.4624], ["O", 0.6215, 0.8657, 0.4086], ["O", 0.7195, 0.7364, 0.52], ["O", 0.9664, 0.4917, 0.5113], ["O", 0.7693, 0.3985, 0.2746], ["O", 0.4925, 0.2567, 0.2934], ["O", 0.8917, 0.8148, 0.7418], ["O", 0.9209, 0.9682, 0.4837], ["O", 0.9483, 0.7273, 0.2802], ["O", 0.9921, 0.4159, 0.3225], ["O", 0.9599, 0.8733, 0.5653], ["B", 0.4623, 0.8386, 0.5804], ["B", 0.689, 0.1962, 0.4891], ["B", 0.6533, 0.0121, 0.7136], ["O", 0.739, 0.4593, 0.8892], ["O", 0.1435, 0.0162, 0.4289], ["O", 0.2559, 0.0708, 0.3398], ["O", 0.2357, 0.4636, 0.3686], ["O", 0.1833, 0.7535, 0.723], ["Si", 0.437, 0.7554, 0.82], ["O", 0.3109, 0.9566, 0.6508], ["B", 0.8818, 0.1109, 0.5879], ["Si", 0.5412, 0.806, 0.3565], ["O", 0.0458, 0.5175, 0.7445], ["O", 0.0893, 0.7388, 0.5708], ["O", 0.9998, 0.3638, 0.4142], ["O", 0.2158, 0.1044, 0.608], ["O", 0.3682, 0.8021, 0.777], ["Si", 0.3982, 0.633, 0.6587], ["O", 0.4538, 0.7546, 0.6183], ["O", 0.9331, 0.8509, 0.8346], ["B", 0.265, 0.4569, 0.5873], ["O", 0.5156, 0.4883, 0.4955], ["Si", 0.081, 0.08, 0.4672], ["O", 0.5729, 0.2737, 0.7321], ["O", 0.258, 0.128, 0.7024], ["Si", 0.6399, 0.3122, 0.6784], ["O", 0.8908, 0.8859, 0.2164], ["Si", 0.8287, 0.4216, 0.5455], ["O", 0.6496, 0.4557, 0.6627], ["B", 0.9515, 0.8195, 0.3143], ["O", 0.5392, 0.4496, 0.7697], ["O", 0.0802, 0.2157, 0.4437], ["O", 0.134, 0.6307, 0.3792], ["B", 0.2996, 0.7438, 0.7351], ["O", 0.7817, 0.3004, 0.6756], ["O", 0.3672, 0.2108, 0.7778], ["Si", 0.3098, 0.6442, 0.512], ["O", 0.3383, 0.3382, 0.3418], ["O", 0.5989, 0.0829, 0.3914], ["B", 0.0542, 0.6169, 0.4901], ["O", 0.067, 0.4278, 0.8201], ["B", 0.8772, 0.6428, 0.444], ["Si", 0.822, 0.3293, 0.3159], ["O", 0.7954, 0.9816, 0.5667], ["Si", 0.6877, 0.0285, 0.4224], ["O", 0.5251, 0.6086, 0.6758], ["B", 0.9763, 0.231, 0.4228], ["O", 0.5939, 0.434, 0.2181], ["O", 0.7656, 0.9897, 0.7032], ["Si", 0.3926, 0.2267, 0.3405], ["O", 0.7918, 0.7207, 0.6525], ["O", 0.6332, 0.5297, 0.3061], ["O", 0.1829, 0.3862, 0.8973], ["O", 0.237, 0.5336, 0.5555], ["O", 0.8875, 0.8954, 0.3035], ["O", 0.2589, 0.8748, 0.3927], ["O", 0.132, 0.0326, 0.7765], ["O", 0.5835, 0.5652, 0.5891], ["O", 0.4817, 0.2406, 0.3887], ["O", 0.3446, 0.6753, 0.7059], ["O", 0.8536, 0.1157, 0.4088], ["O", 0.1935, 0.6689, 0.485], ["O", 0.5379, 0.1971, 0.6385], ["O", 0.2756, 0.4876, 0.6357], ["O", 0.9984, 0.691, 0.4659], ["O", 0.6807, 0.047, 0.7634], ["B", 0.7921, 0.0235, 0.7526], ["O", 0.5401, 0.8905, 0.8518], ["Si", 0.9199, 0.7658, 0.6899], ["O", 0.8709, 0.4123, 0.6011], ["O", 0.3108, 0.4236, 0.8156], ["B", 0.4935, 0.3112, 0.759], ["O", 0.7949, 0.007, 0.2554], ["Si", 0.0932, 0.469, 0.3706], ["B", 0.6516, 0.4893, 0.8751], ["Si", 0.1738, 0.1852, 0.5691], ["O", 0.7638, 0.601, 0.4244], ["O", 0.3763, 0.59, 0.4714], ["O", 0.8296, 0.1763, 0.616], ["B", 0.9985, 0.4759, 0.7909], ["Si", 0.213, 0.4692, 0.8464], ["B", 0.0545, 0.6333, 0.7221], ["B", 0.2507, 0.1213, 0.752], ["B", 0.8551, 0.9253, 0.2581], ["B", 0.3252, 0.4149, 0.3782], ["O", 0.5456, 0.9951, 0.6869], ["Si", 0.1694, 0.9506, 0.3803], ["O", 0.6775, 0.0684, 0.4787], ["O", 0.6178, 0.9254, 0.3157], ["Si", 0.2088, 0.0213, 0.6568], ["B", 0.5799, 0.6184, 0.3018], ["O", 0.3092, 0.6396, 0.8536], ["O", 0.752, 0.3446, 0.3655], ["O", 0.5031, 0.9757, 0.5896], ["O", 0.5193, 0.6763, 0.798], ["Si", 0.4789, 0.516, 0.8086], ["O", 0.5559, 0.5175, 0.8608], ["O", 0.7669, 0.1693, 0.3015], ["Si", 0.965, 0.932, 0.7833], ["H", 0.5705, 0.6103, 0.2314], ["H", 0.6041, 0.3837, 0.1915], ["H", 0.9257, 0.8222, 0.2224], ["H", 0.9846, 0.6688, 0.2913], ["H", 0.1343, 0.4082, 0.9216], ["H", 0.5996, 0.9718, 0.8321], ["H", 0.8575, 0.4663, 0.8394], ["H", 0.9816, 0.9073, 0.8623]]}, "structure_after_r2scan": {"lattice_angstrom": [[11.0, 0.0, 0.0], [-5.5, 9.526, 0.0], [0.0, 0.0, 27.621]], "sites_fractional": [["Mo", 0.1651, 0.7557, 0.0531], ["S", 0.8324, 0.4225, 0.9967], ["S", 0.8318, 0.4227, 0.1099], ["Mo", 0.3314, 0.0887, 0.0533], ["S", 0.9984, 0.7558, 0.9966], ["S", 0.9984, 0.7558, 0.1097], ["Mo", 0.1658, 0.256, 0.0533], ["S", 0.8318, 0.9225, 0.9964], ["S", 0.8312, 0.9226, 0.1095], ["Mo", 0.332, 0.5891, 0.0532], ["S", 0.9982, 0.2559, 0.9972], ["S", 0.9983, 0.2553, 0.1097], ["Mo", 0.4984, 0.9224, 0.053], ["S", 0.1652, 0.5889, 0.9966], ["S", 0.1655, 0.5894, 0.1098], ["Mo", 0.4988, 0.4229, 0.0534], ["S", 0.1653, 0.0893, 0.9967], ["S", 0.1647, 0.0888, 0.1099], ["Mo", 0.6652, 0.7561, 0.0529], ["S", 0.3328, 0.4228, 0.9969], ["S", 0.3322, 0.4227, 0.11], ["Mo", 0.8312, 0.0886, 0.0531], ["S", 0.498, 0.7555, 0.9964], ["S", 0.4989, 0.7561, 0.1096], ["Mo", 0.6658, 0.2559, 0.0532], ["S", 0.3316, 0.9225, 0.9966], ["S", 0.3317, 0.922, 0.1097], ["Mo", 0.8318, 0.589, 0.0531], ["S", 0.4984, 0.2557, 0.9969], ["S", 0.4989, 0.2557, 0.1097], ["Mo", 0.9982, 0.9226, 0.0532], ["S", 0.6651, 0.5888, 0.9965], ["S", 0.6658, 0.5904, 0.1096], ["Mo", 0.9985, 0.4229, 0.0535], ["S", 0.6649, 0.0891, 0.9964], ["S", 0.6651, 0.0887, 0.1097], ["O", 0.0315, 0.157, 0.5848], ["B", 0.0269, 0.7853, 0.5669], ["Si", 0.6341, 0.3899, 0.2722], ["O", 0.4079, 0.4203, 0.4178], ["O", 0.4007, 0.7579, 0.3638], ["B", 0.2797, 0.7501, 0.3792], ["B", 0.8323, 0.2835, 0.6297], ["O", 0.2942, 0.3262, 0.5771], ["B", 0.7488, 0.0223, 0.2924], ["O", 0.8792, 0.9972, 0.787], ["O", 0.0468, 0.8539, 0.6617], ["O", 0.427, 0.77, 0.5338], ["O", 0.7282, 0.2415, 0.5342], ["O", 0.6793, 0.2676, 0.455], ["O", 0.0344, 0.8233, 0.3601], ["O", 0.5863, 0.6609, 0.2594], ["Si", 0.6377, 0.2298, 0.3986], ["O", 0.7508, 0.5012, 0.5382], ["O", 0.5709, 0.6593, 0.3444], ["Si", 0.6412, 0.5599, 0.5335], ["Si", 0.6278, 0.5655, 0.644], ["Si", 0.476, 0.0079, 0.6411], ["O", 0.8474, 0.43, 0.804], ["Si", 0.847, 0.878, 0.5328], ["O", 0.9227, 0.599, 0.7035], ["O", 0.182, 0.1103, 0.5182], ["B", 0.4402, 0.4961, 0.4594], ["O", 0.6436, 0.8599, 0.4095], ["O", 0.7203, 0.726, 0.5194], ["O", 0.9635, 0.4709, 0.5112], ["O", 0.7783, 0.3825, 0.2734], ["O", 0.5027, 0.2413, 0.292], ["O", 0.892, 0.7992, 0.7405], ["O", 0.9293, 0.9562, 0.4839], ["O", 0.9676, 0.7077, 0.2836], ["O", 0.0061, 0.4093, 0.3214], ["O", 0.9586, 0.8529, 0.5655], ["B", 0.4576, 0.8187, 0.5799], ["B", 0.6957, 0.1863, 0.4891], ["B", 0.6549, 0.9913, 0.7146], ["O", 0.6942, 0.4006, 0.8874], ["O", 0.1563, 0.0055, 0.4307], ["O", 0.2675, 0.0566, 0.341], ["O", 0.2521, 0.4558, 0.3637], ["O", 0.1638, 0.7189, 0.7223], ["Si", 0.4095, 0.7161, 0.821], ["O", 0.3113, 0.9298, 0.654], ["B", 0.8895, 0.0994, 0.5888], ["Si", 0.5622, 0.7981, 0.3577], ["O", 0.0296, 0.4879, 0.7486], ["O", 0.0911, 0.721, 0.5669], ["O", 0.0243, 0.3611, 0.4136], ["O", 0.2124, 0.0736, 0.6107], ["O", 0.3459, 0.7679, 0.7778], ["Si", 0.389, 0.6127, 0.6576], ["O", 0.4502, 0.7363, 0.618], ["O", 0.9177, 0.8073, 0.8341], ["B", 0.2686, 0.4334, 0.5861], ["O", 0.5185, 0.4768, 0.4945], ["Si", 0.0912, 0.0681, 0.4687], ["O", 0.5668, 0.2523, 0.7313], ["O", 0.2374, 0.0861, 0.7058], ["Si", 0.6338, 0.2919, 0.6777], ["O", 0.8907, 0.8505, 0.2181], ["Si", 0.8266, 0.4079, 0.5458], ["O", 0.6367, 0.4311, 0.6604], ["B", 0.9669, 0.7999, 0.3167], ["O", 0.5164, 0.4187, 0.7677], ["O", 0.0939, 0.2065, 0.4462], ["O", 0.1542, 0.6251, 0.3768], ["B", 0.2823, 0.7134, 0.7348], ["O", 0.7778, 0.2839, 0.675], ["O", 0.3613, 0.177, 0.7787], ["Si", 0.3139, 0.6232, 0.5092], ["O", 0.349, 0.3231, 0.3398], ["O", 0.6133, 0.0729, 0.3914], ["B", 0.0532, 0.5929, 0.4884], ["O", 0.0323, 0.3827, 0.8228], ["B", 0.8782, 0.6243, 0.4419], ["Si", 0.836, 0.3181, 0.3145], ["O", 0.8033, 0.9717, 0.5665], ["Si", 0.7048, 0.0225, 0.4228], ["O", 0.5134, 0.5843, 0.6746], ["B", 0.9949, 0.2268, 0.4234], ["O", 0.605, 0.4251, 0.2178], ["O", 0.7746, 0.9805, 0.7053], ["Si", 0.4044, 0.2125, 0.3395], ["O", 0.7824, 0.6977, 0.6537], ["O", 0.6446, 0.5141, 0.3066], ["O", 0.1615, 0.3439, 0.8959], ["O", 0.246, 0.5, 0.5488], ["O", 0.8986, 0.8712, 0.3054], ["O", 0.2772, 0.8667, 0.3951], ["O", 0.1244, 0.006, 0.7829], ["O", 0.5814, 0.5523, 0.5878], ["O", 0.4961, 0.2306, 0.3874], ["O", 0.334, 0.6529, 0.7048], ["O", 0.8703, 0.1143, 0.4094], ["O", 0.192, 0.6417, 0.4836], ["O", 0.5326, 0.1738, 0.6386], ["O", 0.2648, 0.4719, 0.633], ["O", 0.0004, 0.6665, 0.4624], ["O", 0.6684, 0.0114, 0.7655], ["B", 0.7865, 0.9974, 0.756], ["O", 0.5096, 0.8475, 0.8547], ["Si", 0.9112, 0.7372, 0.6902], ["O", 0.8694, 0.3999, 0.6014], ["O", 0.2804, 0.3853, 0.8117], ["B", 0.4822, 0.2823, 0.7583], ["O", 0.8182, 0.993, 0.2574], ["Si", 0.111, 0.4629, 0.3684], ["B", 0.6094, 0.435, 0.8743], ["Si", 0.1789, 0.1631, 0.5727], ["O", 0.7643, 0.5893, 0.4238], ["O", 0.3899, 0.5861, 0.4665], ["O", 0.8367, 0.167, 0.6153], ["B", 0.9673, 0.432, 0.7925], ["Si", 0.1837, 0.4267, 0.8456], ["B", 0.035, 0.5996, 0.7245], ["B", 0.2396, 0.087, 0.7555], ["B", 0.8662, 0.9003, 0.2597], ["B", 0.3376, 0.4035, 0.3751], ["O", 0.5516, 0.9758, 0.6859], ["Si", 0.1837, 0.9385, 0.3825], ["O", 0.6911, 0.0615, 0.479], ["O", 0.6392, 0.9173, 0.3169], ["Si", 0.2022, 0.9865, 0.6589], ["B", 0.6009, 0.6108, 0.3029], ["O", 0.2788, 0.5969, 0.8525], ["O", 0.7672, 0.3332, 0.3645], ["O", 0.4985, 0.9558, 0.589], ["O", 0.4932, 0.639, 0.7986], ["Si", 0.4495, 0.4772, 0.8073], ["O", 0.5176, 0.4691, 0.8602], ["O", 0.7877, 0.1593, 0.3005], ["Si", 0.9569, 0.9029, 0.786], ["H", 0.6028, 0.6159, 0.2321], ["H", 0.5765, 0.3572, 0.1921], ["H", 0.9256, 0.787, 0.2244], ["H", 0.0126, 0.6569, 0.2947], ["H", 0.0781, 0.3157, 0.9148], ["H", 0.5709, 0.9325, 0.8372], ["H", 0.8116, 0.4044, 0.8368], ["H", 0.9695, 0.8463, 0.8634]]}, "definitions": "The barrier for holes is the channel's valence edge less the insulator's, and that for electrons is the insulator's conduction edge less the channel's. By our own rule, the glass's valence edge passes over one filled level for every 20 anions, which in oxides usually puts it 0.2 to 0.7 eV under the highest, and with nitrogen can put it further. Its conduction edge passes over up to as many empty levels that are spread over fewer than ten atoms.", "run_times": ["r²SCAN and HSE06 on the channel in our DFT code, 2 runs (3 to 12 atoms): 8 to 30 s each on 16 vCPUs (AMD EPYC, Intel Xeon).", "melt, quench and vibrations of the glass with PET-MAD, 6 runs (121 atoms): 1,122 to 1,188 s each on 4 vCPUs (Intel Xeon).", "r²SCAN relaxation of the glass in our DFT code, 6 runs (121 atoms): 136 to 361 s each on 16 vCPUs (AMD EPYC, Intel Xeon).", "levels of the glass in our DFT code, once with HSE06 and twice with dielectric-dependent PBE0, 6 runs (121 atoms): 180 to 384 s each on 16 vCPUs (AMD EPYC, Intel Xeon).", "melt and quench of the film with PET-MAD, 16 runs (144 atoms): 897 to 1,609 s each on 4 vCPUs (AMD EPYC, Intel Xeon).", "relaxation of the sheet on the film with PET-MAD and D3, 16 runs (180 atoms): 294 to 1,223 s each on 4 vCPUs (AMD EPYC, Intel Xeon).", "r²SCAN+rVV10 relaxation of the stack in our DFT code, 16 runs (180 atoms): 64 to 187 s each on 16 vCPUs (AMD EPYC, Intel Xeon)."]}